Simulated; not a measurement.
{"formula": "CoNi", "space_group": "I4_1/amd", "property": "Bader charges", "method": {"name": "r²SCAN, with Bader's analysis of the density", "program": "our DFT code", "known_error": "In our tests on over 100 crystals, our DFT code's and VASP's mean charges of an element differed by 0.01 e in the median, and by about 0.3 e at most, in perchlorates, where our DFT code's match a calculation with all the electrons."}, "notes": ["A Bader charge is not an oxidation state: in a salt it's usually smaller, and in an alloy it also counts how the atoms share the space.", "Our own script averages the atoms' charges, and gives any maximum of the density on a bond between two like atoms of a non-metal or metalloid to those atoms.", "Electrons between the atoms, as in an electride, count as an atom's unless the density has a maximum there.", "The remaining notes are on the crystal's structure and ground state.", "r²SCAN puts the magnetic metals Cr, Fe and Co too low in energy beside many of their compounds, so one that has been made can seem unstable, most of all where that element is among its competing phases.", "r²SCAN can give a metal moments that are too large, or that the real one lacks, and can choose the wrong order."], "structure": {"origin_choice": 2, "cell": {"a": 3.559, "c": 6.71}, "sites": [["Co", "4a", 0, 0.75, 0.125], ["Ni", "4b", 0, 0.25, 0.375]], "relaxed_in": "r²SCAN", "starting_structure": "a calculated one from the Alexandria database"}, "values": {"mean_charges_e": {"Co": 0.13, "Ni": -0.13}, "mean_basin_volumes_Å3": {"Co": 10.5, "Ni": 10.8}}, "ground_state": {"method": "r²SCAN", "program": "our DFT code", "energy_above_hull_meV_per_atom": 17, "magnetic_order": "ferromagnetic"}, "notes_on_the_results": {"notes": ["The remaining notes are on the crystal's structure and ground state.", "The crystal lies 17 meV per atom above another structure of this formula, one from our own calculations in space group Pmma."]}, "run_times": {"this_property": ["Our DFT code, r²SCAN single point with Bader charges (4 atoms, 5,488 k-points, spin-polarised): 2.3 min on 4 vCPUs (Intel Xeon)."]}}